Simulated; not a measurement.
{"formula": "TlMo2O2Cl7", "space_group": "P-1", "property": "band gap", "method": {"name": "HSE06, without phonons or spin–orbit coupling", "program": "dft", "known_error": "In our one test on a magnet of a 4d or 5d metal HSE06's gap was about 2 eV wider than the measured one, and in 44 magnetic insulators of 3d metals it missed by 0.7 eV on average."}, "notes": ["Spin–orbit coupling, which is left out, may narrow this gap.", "In our tests on 202 insulators with thallium, it took 0.15 eV off the gap in the median, and up to 1.0.", "Excitations within a partly filled d shell can absorb light far below this gap.", "An atomic sphere holds only a third to three quarters of a 4d or 5d ion's spin.", "Coordinates of k are in the reciprocal axes of the conventional cell.", "The remaining notes are on the crystal's structure and ground state.", "r²SCAN+U+rVV10 can choose the wrong magnetic order, or give one to a crystal that really has none.", "A U can give moments to a compound with one d electron that really has none, as it does the metal SrVO₃, and VO₂, whose ions really pair."], "caution": "The crystal's structure or ground state is in some doubt; see the notes after the results.", "structure": {"cell": {"a": 6.85, "b": 9.116, "c": 9.927, "alpha": 105.28, "beta": 90.28, "gamma": 107.77}, "sites": [["Tl", "2i", 0.2298, 0.2592, 0.4366], ["Mo", "2i", 0.218, 0.6414, 0.2885], ["Mo", "2i", 0.3609, 0.1288, 0.9066], ["O", "2i", 0.0057, 0.4886, 0.231], ["O", "2i", 0.243, 0.2651, 0.9404], ["Cl", "2i", 0.0785, 0.8564, 0.3438], ["Cl", "2i", 0.0908, 0.8898, 0.845], ["Cl", "2i", 0.2483, 0.6604, 0.5291], ["Cl", "2i", 0.2821, 0.6876, 0.054], ["Cl", "2i", 0.4104, 0.0982, 0.1349], ["Cl", "2i", 0.417, 0.092, 0.6635], ["Cl", "2i", 0.4724, 0.5106, 0.2618]], "relaxed_in": "r²SCAN+U+rVV10 (U = 2.7 eV on Mo)", "starting_structure": "a calculated one from the Materials Project"}, "values": {"band_gap_eV": 2.69, "gap_type": "direct", "valence_top_at": "zone-boundary point k = (0.5, 0, −0.5)", "conduction_bottom_at": "zone-boundary point k = (0.5, 0, −0.5)", "least_direct_gap_eV": 2.69, "band_gap_with_spin_orbit_eV": null, "sizes_of_the_largest_moments_within_atomic_spheres_μB": {"Mo": 0.38}}, "ground_state": {"method": "r²SCAN+U+rVV10", "program": "dft", "energy_above_hull_meV_per_atom": 30, "band_gap_eV": 2.52, "band_gap_with_spin_orbit_eV": 2.51, "magnetic_order": "antiferromagnetic"}, "notes_on_the_results": {"notes": ["HSE06 with spin–orbit coupling isn't set up here for magnets. The change that the coupling makes in r²SCAN+U+rVV10 would leave a gap of 2.68 eV, but what it does to this partly filled shell there needn't hold in HSE06.", "The remaining notes are on the crystal's structure and ground state.", "The gap in r²SCAN+U+rVV10 may be too narrow, but a U on Mo or W can also open a gap in a crystal that is really a metal."]}, "run_times": {"this_property": ["HSE06 single point with band energies, 2 runs (24 atoms, 18 k-points, bands at 8 k-points, spin-polarised): 76 to 83 s each on 32 vCPUs (AMD EPYC).", "PBEsol+U single point, 2 runs (24 atoms, 6 k-points, spin-polarised): 17 s each on 4 vCPUs (AMD EPYC).", "PBEsol+U search for the lowest filling of the orbitals (24 atoms, 6 k-points, spin-polarised, light settings): 24 s on 4 vCPUs (AMD EPYC).", "Together these used 89 vCPU-minutes."]}}